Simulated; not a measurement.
{"series": "Selective deposition: a molecule's loss from a layer of Hacac [acetylacetone (enol)] on bare C54-TiSi₂(001), by each co-reactant", "what_changes": "the co-reactant", "about": "These values are gathered from the members' own records, and the series may have further members that aren't given here. A pair of members is compared in the methods that have both. The methods disagree on it if two put it in opposite orders, each by more than any stated margin, and it's otherwise too close to tell if one is within that margin. Signs are counted likewise. A percentage is null where the mean size is within the margin. Agreement between methods doesn't show that they're right.", "quantities": [{"quantity": "the energy of the fastest reaction's top, from the reactants, in eV", "methods_and_checks": ["Each member is the first loss from one small, full layer, of a molecule from its better-held half (or of the nearest pairs, for a disulfide). A molecule's going back as it came is left out of the losses by heat. Which sorts were searched depends on what lies near those molecules, such as a proton of the face's, so a difference between members may be their packings' doing. A lower path, or another reaction altogether, may exist. Plane-wave PAW DFT on slabs in the DFT code. Learned potentials proposed the structures, r²SCAN+rVV10 converged them, and any other method is a single point on those. Energies have no zero-point terms. The fastest of the searched reactions is taken for each member, by transition-state theory at 250 °C and 10 Pa, so its sort can change along the series. No rate can exceed the gas's collisions with a site. A star marks what is bound to the surface, and an amorphous face is one small patch, whose sites may not be typical. A product can fall back until its by-product leaves, or until a further step uses it up, which is assumed to take a second. An H atom that splits off an arriving molecule on a metal is assumed not to return. This method's transition states missed our check against measurements: r²SCAN+rVV10 put 18 of 19, mostly of small molecules on silicon and metals, lower against the gas than experiments do, and was off by 0.38 eV on average (76% of their mean size, or 3.7 decades in a rate at 250 °C), and rev-vdW-DF2 by 0.30 eV (59%). A second check judged r²SCAN+rVV10's mean errors by pass marks that we fixed beforehand. Its measurements are mostly of small molecules, and its desorptions mostly of weakly bound ones, near 200 K. The 55 free-energy barriers to desorption from metals were 22% off, mostly too high, which passes, but is no better than guessing one value for all (rev-vdW-DF2 was 30% off, mostly too low, and misses). Without Au and Ag r²SCAN+rVV10's error is 32%, which would miss. The 31 on bare oxides and graphite were 18% off, which passes (rev-vdW-DF2 was 29% off, and misses). The 20 prefactors of desorption were 1.5 decades off, mostly too high, which only just passes, but is no better than guessing one value for all. The 16 free-energy barriers to a first reaction on metals were 26% off, mostly too low, which misses (rev-vdW-DF2 was 26% off, mostly too low, and misses). The 14 free-energy barriers to a layer's decomposition on metals were 51% off, mostly too high, which misses, and is no better than guessing one value for all (rev-vdW-DF2 was 50% off, and misses). The worst was four times too high, in a perfect layer that left its fragments no free site, and 3 more layers gave no value. The 10 chances that a precursor reacts at a collision were 4.2 decades off, too high in 8, which misses, and is no better than guessing one value for all (rev-vdW-DF2 was 4.0 decades off, too high in 8, and misses). About half of those references are our estimates from the dose that saturates a face, whereas the calculation is for its best site. The 12 chances that H₂ or CH₄ reacts at a collision with a metal were 1.6 decades off, too high in 12, which passes (rev-vdW-DF2 was 1.0 decades off, too high in 10, and passes). The 43 full layers' densities were 27% off, which misses. On metals the outcome was right for 42 of 43 molecules that react on heating, and 18 of 27 that leave whole, which misses. Another 5 of its slowest cases hadn't ended. No rate was checked for a precursor of Mo, Ru or Hf, on a native oxide, or for any precursor on a layer. These are calculated steps on ideal slabs, and no forecast of whether or where a film grows, even where the methods agree. A rule that we built on such steps called 22 of 50 published cases of selective deposition rightly (44%), where always saying “no selectivity” gets 25."], "members": [{"member": "H₂ [hydrogen]", "note": "C₅H₇O₂* + H₂ → Hacac + H*. Its top is no saddle, but a structure on the way that stands in for one, so it's rough. An estimate of a top's vibrations is raised by 0.07 eV at 500 K, which is the median excess of the calculated ones in like losses. In r²SCAN+rVV10 its products lie 1.57 eV above that top, which can matter more to its rate.", "r²SCAN+rVV10": 0.9, "rev-vdW-DF2": 0.94, "optB88-vdW": 1.01}, {"member": "H₂O [water]", "note": "C₅H₇O₂* + H₂O → Hacac + OH*. In r²SCAN+rVV10 its products lie 1.29 eV above that top, which can matter more to its rate. The face has rearranged under the bound molecule, in that 1 of its Ti–O bonds parted. The binding includes that, and no barrier to it was searched for. ", "r²SCAN+rVV10": 0.04, "rev-vdW-DF2": 0.1, "optB88-vdW": 0.09}], "agreement": {"margin": 0.03, "all methods": {"on_each_member's_sign": {"agree": 2, "disagree": 0}, "on_each_pair's_order": {"agree": 1, "disagree": 0}}, "rev-vdW-DF2 against r²SCAN+rVV10": {"on_each_member's_sign": {"agree": 2, "disagree": 0}, "on_each_pair's_order": {"agree": 1, "disagree": 0}, "mean_difference": 0.05, "mean_absolute_difference_as_percent_of_the_mean_size": 10.6, "mean_absolute_difference_in_changes_between_members_as_percent_of_their_mean_size": 2.3}, "optB88-vdW against r²SCAN+rVV10": {"on_each_member's_sign": {"agree": 2, "disagree": 0}, "on_each_pair's_order": {"agree": 1, "disagree": 0}, "mean_difference": 0.08, "mean_absolute_difference_as_percent_of_the_mean_size": 17.0, "mean_absolute_difference_in_changes_between_members_as_percent_of_their_mean_size": 7.0}}}, {"quantity": "the fastest reaction's barrier from the bound molecule, in eV", "methods_and_checks": ["Each member is the first loss from one small, full layer, of a molecule from its better-held half (or of the nearest pairs, for a disulfide). A molecule's going back as it came is left out of the losses by heat. Which sorts were searched depends on what lies near those molecules, such as a proton of the face's, so a difference between members may be their packings' doing. A lower path, or another reaction altogether, may exist. Plane-wave PAW DFT on slabs in the DFT code. Learned potentials proposed the structures, r²SCAN+rVV10 converged them, and any other method is a single point on those. Energies have no zero-point terms. The fastest of the searched reactions is taken for each member, by transition-state theory at 250 °C and 10 Pa, so its sort can change along the series. No rate can exceed the gas's collisions with a site. A star marks what is bound to the surface, and an amorphous face is one small patch, whose sites may not be typical. A product can fall back until its by-product leaves, or until a further step uses it up, which is assumed to take a second. An H atom that splits off an arriving molecule on a metal is assumed not to return. This method's transition states missed our check against measurements: r²SCAN+rVV10 put 18 of 19, mostly of small molecules on silicon and metals, lower against the gas than experiments do, and was off by 0.38 eV on average (76% of their mean size, or 3.7 decades in a rate at 250 °C), and rev-vdW-DF2 by 0.30 eV (59%). A second check judged r²SCAN+rVV10's mean errors by pass marks that we fixed beforehand. Its measurements are mostly of small molecules, and its desorptions mostly of weakly bound ones, near 200 K. The 55 free-energy barriers to desorption from metals were 22% off, mostly too high, which passes, but is no better than guessing one value for all (rev-vdW-DF2 was 30% off, mostly too low, and misses). Without Au and Ag r²SCAN+rVV10's error is 32%, which would miss. The 31 on bare oxides and graphite were 18% off, which passes (rev-vdW-DF2 was 29% off, and misses). The 20 prefactors of desorption were 1.5 decades off, mostly too high, which only just passes, but is no better than guessing one value for all. The 16 free-energy barriers to a first reaction on metals were 26% off, mostly too low, which misses (rev-vdW-DF2 was 26% off, mostly too low, and misses). The 14 free-energy barriers to a layer's decomposition on metals were 51% off, mostly too high, which misses, and is no better than guessing one value for all (rev-vdW-DF2 was 50% off, and misses). The worst was four times too high, in a perfect layer that left its fragments no free site, and 3 more layers gave no value. The 10 chances that a precursor reacts at a collision were 4.2 decades off, too high in 8, which misses, and is no better than guessing one value for all (rev-vdW-DF2 was 4.0 decades off, too high in 8, and misses). About half of those references are our estimates from the dose that saturates a face, whereas the calculation is for its best site. The 12 chances that H₂ or CH₄ reacts at a collision with a metal were 1.6 decades off, too high in 12, which passes (rev-vdW-DF2 was 1.0 decades off, too high in 10, and passes). The 43 full layers' densities were 27% off, which misses. On metals the outcome was right for 42 of 43 molecules that react on heating, and 18 of 27 that leave whole, which misses. Another 5 of its slowest cases hadn't ended. No rate was checked for a precursor of Mo, Ru or Hf, on a native oxide, or for any precursor on a layer. These are calculated steps on ideal slabs, and no forecast of whether or where a film grows, even where the methods agree. A rule that we built on such steps called 22 of 50 published cases of selective deposition rightly (44%), where always saying “no selectivity” gets 25."], "members": [{"member": "H₂ [hydrogen]", "note": "C₅H₇O₂* + H₂ → Hacac + H*. Its top is no saddle, but a structure on the way that stands in for one, so it's rough. An estimate of a top's vibrations is raised by 0.07 eV at 500 K, which is the median excess of the calculated ones in like losses. In r²SCAN+rVV10 its products lie 1.57 eV above that top, which can matter more to its rate.", "r²SCAN+rVV10": 0.95, "rev-vdW-DF2": 1.01, "optB88-vdW": 1.1}, {"member": "H₂O [water]", "note": "C₅H₇O₂* + H₂O → Hacac + OH*. In r²SCAN+rVV10 its products lie 1.29 eV above that top, which can matter more to its rate. The face has rearranged under the bound molecule, in that 1 of its Ti–O bonds parted. The binding includes that, and no barrier to it was searched for. ", "r²SCAN+rVV10": 0.6, "rev-vdW-DF2": 0.55, "optB88-vdW": 0.54}], "agreement": {"margin": 0.03, "all methods": {"on_each_member's_sign": {"agree": 2, "disagree": 0}, "on_each_pair's_order": {"agree": 1, "disagree": 0}}, "rev-vdW-DF2 against r²SCAN+rVV10": {"on_each_member's_sign": {"agree": 2, "disagree": 0}, "on_each_pair's_order": {"agree": 1, "disagree": 0}, "mean_difference": 0.005, "mean_absolute_difference_as_percent_of_the_mean_size": 7.1, "mean_absolute_difference_in_changes_between_members_as_percent_of_their_mean_size": 31.4}, "optB88-vdW against r²SCAN+rVV10": {"on_each_member's_sign": {"agree": 2, "disagree": 0}, "on_each_pair's_order": {"agree": 1, "disagree": 0}, "mean_difference": 0.045, "mean_absolute_difference_as_percent_of_the_mean_size": 13.5, "mean_absolute_difference_in_changes_between_members_as_percent_of_their_mean_size": 60.0}}}, {"quantity": "the fastest reaction's effective free-energy barrier G at 250 °C and 10 Pa, in eV, such that its rate for a site is (kT/h) exp(−G/kT)", "methods_and_checks": ["Each member is the first loss from one small, full layer, of a molecule from its better-held half (or of the nearest pairs, for a disulfide). A molecule's going back as it came is left out of the losses by heat. Which sorts were searched depends on what lies near those molecules, such as a proton of the face's, so a difference between members may be their packings' doing. A lower path, or another reaction altogether, may exist. Plane-wave PAW DFT on slabs in the DFT code. Learned potentials proposed the structures, r²SCAN+rVV10 converged them, and any other method is a single point on those. Energies have no zero-point terms. The fastest of the searched reactions is taken for each member, by transition-state theory at 250 °C and 10 Pa, so its sort can change along the series. No rate can exceed the gas's collisions with a site. A star marks what is bound to the surface, and an amorphous face is one small patch, whose sites may not be typical. A product can fall back until its by-product leaves, or until a further step uses it up, which is assumed to take a second. An H atom that splits off an arriving molecule on a metal is assumed not to return. This method's transition states missed our check against measurements: r²SCAN+rVV10 put 18 of 19, mostly of small molecules on silicon and metals, lower against the gas than experiments do, and was off by 0.38 eV on average (76% of their mean size, or 3.7 decades in a rate at 250 °C), and rev-vdW-DF2 by 0.30 eV (59%). A second check judged r²SCAN+rVV10's mean errors by pass marks that we fixed beforehand. Its measurements are mostly of small molecules, and its desorptions mostly of weakly bound ones, near 200 K. The 55 free-energy barriers to desorption from metals were 22% off, mostly too high, which passes, but is no better than guessing one value for all (rev-vdW-DF2 was 30% off, mostly too low, and misses). Without Au and Ag r²SCAN+rVV10's error is 32%, which would miss. The 31 on bare oxides and graphite were 18% off, which passes (rev-vdW-DF2 was 29% off, and misses). The 20 prefactors of desorption were 1.5 decades off, mostly too high, which only just passes, but is no better than guessing one value for all. The 16 free-energy barriers to a first reaction on metals were 26% off, mostly too low, which misses (rev-vdW-DF2 was 26% off, mostly too low, and misses). The 14 free-energy barriers to a layer's decomposition on metals were 51% off, mostly too high, which misses, and is no better than guessing one value for all (rev-vdW-DF2 was 50% off, and misses). The worst was four times too high, in a perfect layer that left its fragments no free site, and 3 more layers gave no value. The 10 chances that a precursor reacts at a collision were 4.2 decades off, too high in 8, which misses, and is no better than guessing one value for all (rev-vdW-DF2 was 4.0 decades off, too high in 8, and misses). About half of those references are our estimates from the dose that saturates a face, whereas the calculation is for its best site. The 12 chances that H₂ or CH₄ reacts at a collision with a metal were 1.6 decades off, too high in 12, which passes (rev-vdW-DF2 was 1.0 decades off, too high in 10, and passes). The 43 full layers' densities were 27% off, which misses. On metals the outcome was right for 42 of 43 molecules that react on heating, and 18 of 27 that leave whole, which misses. Another 5 of its slowest cases hadn't ended. No rate was checked for a precursor of Mo, Ru or Hf, on a native oxide, or for any precursor on a layer. These are calculated steps on ideal slabs, and no forecast of whether or where a film grows, even where the methods agree. A rule that we built on such steps called 22 of 50 published cases of selective deposition rightly (44%), where always saying “no selectivity” gets 25."], "members": [{"member": "H₂ [hydrogen]", "note": "C₅H₇O₂* + H₂ → Hacac + H*. Its top is no saddle, but a structure on the way that stands in for one, so it's rough. An estimate of a top's vibrations is raised by 0.07 eV at 500 K, which is the median excess of the calculated ones in like losses. In r²SCAN+rVV10 its products lie 1.57 eV above that top, which can matter more to its rate. In r²SCAN+rVV10 that rate is 10^-16.2 s⁻¹.", "r²SCAN+rVV10": 3.03, "rev-vdW-DF2": 2.96, "optB88-vdW": 3.29}, {"member": "H₂O [water]", "note": "C₅H₇O₂* + H₂O → Hacac + OH*. In r²SCAN+rVV10 its products lie 1.29 eV above that top, which can matter more to its rate. In r²SCAN+rVV10 that rate is 10^-5.6 s⁻¹. The face has rearranged under the bound molecule, in that 1 of its Ti–O bonds parted. The binding includes that, and no barrier to it was searched for. ", "r²SCAN+rVV10": 1.94, "rev-vdW-DF2": 1.94, "optB88-vdW": 2.17}], "agreement": {"margin": 0.05, "all methods": {"on_each_member's_sign": {"agree": 2, "disagree": 0}, "on_each_pair's_order": {"agree": 1, "disagree": 0}}, "rev-vdW-DF2 against r²SCAN+rVV10": {"on_each_member's_sign": {"agree": 2, "disagree": 0}, "on_each_pair's_order": {"agree": 1, "disagree": 0}, "mean_difference": -0.035, "mean_absolute_difference_as_percent_of_the_mean_size": 1.4, "mean_absolute_difference_in_changes_between_members_as_percent_of_their_mean_size": 6.4}, "optB88-vdW against r²SCAN+rVV10": {"on_each_member's_sign": {"agree": 2, "disagree": 0}, "on_each_pair's_order": {"agree": 1, "disagree": 0}, "mean_difference": 0.245, "mean_absolute_difference_as_percent_of_the_mean_size": 9.9, "mean_absolute_difference_in_changes_between_members_as_percent_of_their_mean_size": 2.8}}}]}